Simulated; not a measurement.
{"material": "A monolayer of AlInSSe₂ (Se–Al–S–In–Se from the bottom), of α-In₂Se₃'s type", "series": ["Monolayers of α-In₂Se₃'s type, with Se–X–S–In–Se from the bottom: the element X changes", "Monolayers of α-In₂Se₃'s type, with Se–Al–X–In–Se from the bottom: the element X changes", "Monolayers of α-In₂Se₃'s type, with Se–Al–S–X–Se from the bottom: the element X changes"], "method": "Plane-wave PAW DFT in VASP, with static nuclei and a dipole correction, for a free-standing layer. It's relaxed in r²SCAN+rVV10 at 500 eV and 9×9 k-points, and everything is relaxed again in each of r²SCAN, PBEsol and LDA. The polar form's lattice is relaxed. HSE06 gives single points on the r²SCAN+rVV10 structures, at 350 eV and 9×9 k-points. Levels are generalised Kohn–Sham ones, on the mesh and the lines of symmetry, or for HSE06 on its mesh and at the main method's edges and valleys. Spin–orbit coupling is left out unless it's named, and starts with spin were tried in r²SCAN+rVV10. The layer's type of structure is assumed, and it may never have been made in that form. The polar form is tested by shaking it and relaxing it again without symmetry, in one cell. A reversal is the same in every cell, on the polar form's lattice. Its path is a climbing-image elastic band without symmetry, by way of the lowest of several forms that lie midway between the polarities. Any other of those that lies under that band's top gets a band too, and the lowest top, to within 1%, is the barrier. It's tested for a lower way beside it, by its curvatures or, if it's a midway form, by a shake. HSE06's barrier is the summit of a curve through its energies and slopes at every point of r²SCAN+rVV10's path, or of r²SCAN's on that method's lattice, whichever is lower, and not its own saddle's. Real layers switch by nuclei and moving walls, so the barrier gives no coercive field or Curie temperature. The FFT grids are set by hand, so that compared runs share them, and VASP warns wherever one is under its accurate size.", "definitions": "The cell is hexagonal, with 5 atoms. In the polar form the planes are stacked as AbBcA from the bottom, so that the lower metal is fourfold and the upper one sixfold, and reversal swaps those. The polar shift is the middle anion's height over the metals' mean. A metal counts as sixfold if its second distance to that anion is under 1.38 times its first, unless both metals' are over 1.3 times and they have slid over 0.3 of the lattice constant from the stacking AbCaB. The potential's step is the electrostatic potential in the vacuum above less that below, and so is positive where the dipole points up. An electron's vacuum level is that much higher below than above. The polarisation is the dipole per area, which is ε₀ times the step. The barrier is the top of the path over the polar form, with that form's lattice held.", "known_errors": ["Against measurements, r²SCAN+rVV10's mean absolute error, as a share of their mean, is 0.4% for lattice constants (16 values; 8% in changes between like cases, with 15 of 16 the right way; mark met); 21% for polar displacements in the types of NbOI₂ and CuInP₂S₆ (8 values, mostly too low; 33% in changes between like cases, with 5 of 5 the right way; mark missed); 5% for the metals' pairing in NbOI₂'s type (3 values, mostly too high; 16% in changes between like cases, with 3 of 3 the right way; mark met); and it's right on whether one cell is polar, antipolar or centred for 17 of 17 compounds (mark met). The marks are our own, and were set beforehand. Nearly all those measurements are of bulk crystals, and some at room temperature. They don't include the lattices of SnS, SnSe, GeS or GeSe, on which the methods differ far more.", "Polarisations and barriers weren't checked against measurements. In an early sample of these monolayers, r²SCAN+rVV10's barriers differ from the RPA's by 4.6% (4 cases, mostly above, and 8% at worst). A barrier depends steeply on the lattice. Repeats with other shakes and four times the search found no lower form, and moved the relaxed barriers by up to 0.2 meV a cell in SnS, GeSe and In₂Se₃, and 2.5 meV (0.9%) in CuInP₂S₆.", "In an early sample, Quantum ESPRESSO differs from VASP by 0.1% (2 cases, mostly below, and 0.8% at worst) in the polarisation, and 3.0% (2 cases, and 47% at worst) in the barrier. Each such percentage is the sum of the differences' sizes over the sum of the values'. A later case can differ by more than the sample's worst.", "Band edges and gaps weren't checked against measurements. These methods' gaps, HSE06's included, are usually under a free layer's quasiparticle gap."], "verdict": {"r²SCAN+rVV10": "The polar form is a local minimum.", "r²SCAN": "The polar form is a local minimum.", "PBEsol": "The polar form is a local minimum.", "LDA": "The polar form is a local minimum.", "methods_agree_on_whether_it_has_a_stable_polar_form": "yes"}, "form_relaxed_from_a_polar_start": {"r²SCAN+rVV10": {"lattice_A": [3.872], "thickness_A": 6.24, "polar_shift_A": 0.261}, "r²SCAN": {"lattice_A": [3.888], "thickness_A": 6.23, "polar_shift_A": 0.26}, "PBEsol": {"lattice_A": [3.864], "thickness_A": 6.25, "polar_shift_A": 0.279}, "LDA": {"lattice_A": [3.832], "thickness_A": 6.21, "polar_shift_A": 0.281}, "r²SCAN+rVV10_bonds_A": ["Al: 1 S at 2.17, 3 Se at 2.47", "In: 3 Se at 2.62, 3 S at 2.77"], "polarisation_pC_per_m": {"r²SCAN+rVV10": -14.38, "r²SCAN": -14.07, "PBEsol": -13.07, "LDA": -13.43, "HSE06": -14.45}, "potential's_step_V": {"r²SCAN+rVV10": -1.624, "r²SCAN": -1.589, "PBEsol": -1.476, "LDA": -1.516, "HSE06": -1.633}, "gap_eV": {"r²SCAN+rVV10": 1.654, "r²SCAN": 1.668, "PBEsol": 1.116, "PBEsol with spin–orbit coupling": 0.982, "LDA": 1.092, "HSE06": 1.946}, "valence_and_conduction_edges_against_the_vacuum_above_eV": {"r²SCAN+rVV10": [-6.467, -4.814], "r²SCAN": [-6.492, -4.824], "PBEsol": [-6.111, -4.996], "PBEsol with spin–orbit coupling": [-5.967, -4.985], "LDA": [-6.256, -5.165], "HSE06": [-6.719, -4.773]}, "their_places": {"r²SCAN+rVV10": ["Γ", "Γ"], "PBEsol with spin–orbit coupling": ["Γ", "Γ"], "HSE06": ["Γ", "Γ"]}}, "reversed_form_on_the_same_lattice": {"energy_meV_per_cell": {"r²SCAN+rVV10": 366.3, "r²SCAN": 374.3, "PBEsol": 168.6, "LDA": 164.7, "HSE06": 283.5}, "potential's_step_V": {"r²SCAN+rVV10": 1.742, "r²SCAN": 1.728, "PBEsol": 1.641, "LDA": 1.673, "HSE06": 1.801}, "r²SCAN+rVV10_bonds_A": ["Al: 3 Se at 2.52, 3 S at 2.66", "In: 1 S at 2.40, 3 Se at 2.60"], "gap_eV": {"r²SCAN+rVV10": 1.878, "r²SCAN": 1.85, "PBEsol": 1.442, "PBEsol with spin–orbit coupling": 1.385, "LDA": 1.43, "HSE06": 2.312}, "valence_and_conduction_edges_against_the_vacuum_above_eV": {"r²SCAN+rVV10": [-5.413, -3.535], "r²SCAN": [-5.393, -3.543], "PBEsol": [-5.174, -3.732], "PBEsol with spin–orbit coupling": [-5.112, -3.727], "LDA": [-5.334, -3.904], "HSE06": [-5.694, -3.382]}, "their_places": {"r²SCAN+rVV10": ["K", "Γ"], "PBEsol with spin–orbit coupling": ["Γ", "Γ"], "HSE06": ["K", "Γ"]}}, "other_forms'_energies_on_that_lattice_meV_per_cell": {"with sixfold metals and the middle anion centred (AbCaB)": {"r²SCAN+rVV10": 561.14, "r²SCAN": 621.7, "PBEsol": 366.48, "LDA": 343.97, "HSE06": 584.65}, "polar, but stacked as AbBaC": {"r²SCAN+rVV10": 2.15, "r²SCAN": 2.3, "PBEsol": 3.31, "LDA": 3.36}}, "other_forms'_energies_on_their_own_lattices_meV_per_cell": {"with sixfold metals and the middle anion centred (AbCaB)": {"r²SCAN+rVV10": 447.0, "r²SCAN": 505.45, "PBEsol": 253.46, "LDA": 233.9}, "polar, but stacked as AbBaC": {"r²SCAN+rVV10": 2.16, "r²SCAN": 2.3, "PBEsol": 3.29, "LDA": 3.35}, "with the polarity reversed": {"r²SCAN+rVV10": 336.4, "r²SCAN": 345.91, "PBEsol": 139.92, "LDA": 135.55}, "with sixfold metals and the middle anion off-centre": {"PBEsol": 129.54, "LDA": 113.37}}, "reversal_with_the_lattice_held": {"barrier_meV_per_cell": {"r²SCAN+rVV10": 418.63, "r²SCAN": 433.5, "PBEsol": 247.23, "LDA": 239.57, "HSE06": 362.56}, "HSE06's_summit_on_each_method's_path_meV_per_cell": {"r²SCAN+rVV10": 365.51, "r²SCAN": 362.56}, "barrier_back_from_the_reversed_form_meV_per_cell": {"r²SCAN+rVV10": 52.37, "r²SCAN": 59.25, "PBEsol": 78.67, "LDA": 74.86}, "methods_agree_that_the_top_is_above_the_polar_form": "yes", "route": {"r²SCAN+rVV10": "Relaxed along its whole length.", "r²SCAN": "Relaxed along its whole length. On part of it both metals are fourfold.", "PBEsol": "Relaxed along its whole length. On part of it both metals are sixfold.", "LDA": "Relaxed along its whole length. On part of it both metals are sixfold."}, "r²SCAN+rVV10_path": {"distance_over_all_atoms_A": [0.0, 0.33, 0.66, 0.99, 1.33, 1.75, 2.1, 2.34, 2.63, 3.03, 3.44, 3.82, 4.16, 4.51], "energy_meV_per_cell": [0.0, 11.1, 40.0, 82.2, 135.0, 216.2, 287.7, 340.1, 395.3, 418.6, 409.5, 392.6, 373.8, 366.3], "HSE06_energy_meV_per_cell": [0.0, 10.2, 36.5, 75.2, 124.0, 197.2, 256.0, 298.7, 345.0, 363.6, 339.0, 314.7, 292.3, 283.5], "polar_shift_A": [0.26, 0.25, 0.23, 0.19, 0.14, 0.05, -0.03, -0.11, -0.2, -0.31, -0.39, -0.44, -0.47, -0.48], "potential's_step_V": [-1.62, -1.6, -1.5, -1.37, -1.18, -0.82, -0.44, -0.08, 0.45, 1.14, 1.45, 1.6, 1.71, 1.74], "bonds_at_the_top_A": ["Al: 1 Se at 2.45, 1 S at 2.49, 1 Se at 2.55, 1 Se at 2.56, 1 S at 2.69, 1 S at 3.01", "In: 1 S at 2.42, 1 Se at 2.58, 2 Se at 2.62"], "largest_force_left_at_the_top_eV_per_A": 0.013}}, "other_forms_in_larger_cells": {"search": "The learned potential PET-MAD relaxed 96 shaken starts in cells of 1×1, 2×1, 1×2, 3×1 and 2×2, on the polar form's lattice. r²SCAN+rVV10 then roughly relaxed its lowest other forms, which can lead back to one that is listed above.", "r²SCAN+rVV10": [{"cell": "1×1", "energy_over_the_polar_form_meV_per_cell": 2.0, "space_group_within_0.1_A": "P3m1", "size_of_its_step_V": 1.6, "thickness_A": 6.24}]}, "r²SCAN+rVV10_structure_relaxed_from_a_polar_start": {"cell_A": [[3.3533, -1.936, 0.0], [3.3533, 1.936, 0.0], [0.0, 0.0, 21.0]], "fractional_positions": {"Se": "0.0000 0.0000 0.3515; 0.0000 0.0000 0.6485", "Al": "0.3333 0.3333 0.4016", "S": "0.3333 0.3333 0.5047", "In": "0.6667 0.6667 0.5830"}}, "run_times": ["r²SCAN+rVV10 relaxation in VASP, 9 runs (5 atoms): 86 to 426 s each on 8 vCPUs (AMD EPYC, Intel Xeon).", "r²SCAN+rVV10 single point and bands in VASP, 2 runs (5 atoms): 95 to 101 s each on 16 vCPUs (AMD EPYC).", "r²SCAN+rVV10 relaxation in VASP, 14 runs (5 atoms): 107 to 1,904 s each on 16 vCPUs (AMD EPYC, Intel Xeon).", "r²SCAN+rVV10 elastic band in VASP, 2 runs (5 atoms): 1,411 to 1,817 s each on 32 vCPUs (AMD EPYC, Intel Xeon).", "r²SCAN relaxation in VASP, 8 runs (5 atoms): 70 to 332 s each on 8 vCPUs (AMD EPYC, Intel Xeon).", "r²SCAN single point and bands in VASP, 2 runs (5 atoms): 85 to 114 s each on 16 vCPUs (AMD EPYC).", "r²SCAN relaxation in VASP, 10 runs (5 atoms): 414 to 1,843 s each on 16 vCPUs (AMD EPYC, Intel Xeon).", "r²SCAN elastic band in VASP, 2 runs (5 atoms): 578 to 1,894 s each on 32 vCPUs (AMD EPYC, Intel Xeon).", "PBEsol relaxation in VASP, 18 runs (5 atoms): 40 to 1,057 s each on 8 vCPUs (AMD EPYC, Intel Xeon).", "PBEsol single point and bands in VASP, 2 runs (5 atoms): 68 to 73 s each on 8 vCPUs (AMD EPYC).", "PBEsol single point and bands with spin–orbit coupling in VASP, 2 runs (5 atoms): 181 to 206 s each on 16 vCPUs (AMD EPYC).", "PBEsol elastic band in VASP (5 atoms): 707 s on 32 vCPUs (Intel Xeon).", "LDA relaxation in VASP, 18 runs (5 atoms): 40 to 1,087 s each on 8 vCPUs (AMD EPYC, Intel Xeon).", "LDA single point and bands in VASP, 2 runs (5 atoms): 59 to 78 s each on 8 vCPUs (AMD EPYC).", "LDA elastic band in VASP (5 atoms): 1,011 s on 32 vCPUs (AMD EPYC).", "HSE06 single point in VASP, 31 runs (5 atoms): 262 to 2,727 s each on 32 vCPUs (AMD EPYC, Intel Xeon).", "r²SCAN+rVV10 single points with spin in VASP (5 atoms): 409 s on 16 vCPUs (AMD EPYC).", "r²SCAN+rVV10 single points with spin in VASP (5 atoms): 196 s on 8 vCPUs (AMD EPYC).", "a search for other forms with the learned potential PET-MAD (20 atoms): 117 s on 16 vCPUs (Intel Xeon).", "r²SCAN+rVV10 single points in VASP (5 atoms): 72 s on 8 vCPUs (AMD EPYC)."]}